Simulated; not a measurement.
{"material": "amorphous Si₁O₁.₇₁N₀.₁₉ on 4H-SiC", "family": "amorphous insulators on GaN and silicon carbide", "design": {"channel": "4H-SiC", "host": "Si", "guest": "Si", "share": 0.5, "nitrogen": 0.1}, "what": "one periodic stack of amorphous Si₁O₁.₇₁N₀.₁₉ and 4H-SiC(0001), with two interfaces", "formula": "C120H24N8O76Si158", "method": "Quenched from the melt with the learned potential PET-MAD, and partly relaxed in r²SCAN with the channel's inner planes held. The barriers use this stack's line-up, HSE06 edges for the channel, and dielectric-dependent PBE0 edges for the vibrating glass. The channel is two mirrored halves, whose backs are capped with hydrogen and face each other across a gap.", "check_against_measurements": {"summary": "Barriers for holes were compared with 18 photoemission values from three groups, mostly of simple oxides on GaN. A change of insulator within one group's values was 0.63 eV off, against 1.03 eV for predicting no change, but among the metal oxides alone it was hardly better than predicting no change. Barriers for electrons failed the same check (1.6 eV off, no better than no change), and oxynitrides, the interface's own dipole and the other properties are unchecked.", "properties": {"barrier for holes": {"bar": "missed, with an error in a change of 0.63 eV, where 0.5 was allowed and predicting no change gives 1.03", "least_change_taken_as_resolved": "0.65 eV"}}, "failed": {"barrier for electrons": "an error in a change of 1.63 eV, against a bar of 0.50 and 1.60 for predicting no change"}}, "known_limit": "Against 12 measured cases on GaN and SiC, ten of this method's conduction edges were within about 0.8 eV, as often high as low. MgO's was about 3 eV too low, and that of an oxide of Al and Ti 1.5 eV too high. So a change in the barrier for electrons between insulators was no better than predicting none.", "caveats": ["By our own rule, a cell is partly crystallised if its cations' strongest Bragg peak is over half a perfect crystal's. Glassy ones have 0.15 to 0.4 of it, and some lie between.", "The hybrid's gaps of these glasses can miss those of real films by about 2 eV either way. Silica's is 9.9 eV against a measured 8.9 (Afanas'ev and Stesmans, 2000), and MgO's barriers on GaN are 2.3 eV for holes and 0.1 for electrons, against a measured 1.2 and 2.8 (Supardan and colleagues, 2019)."], "against_photoemission": "This very pair wasn't compared. In the check's SiO₂ on 4H-SiC, the insulator's conduction edge over the channel's valence edge is 0.13 eV above one group's measured value, and the barrier for holes is 0.88 eV above one group's measured value. Nitrogen moves the valence edge, and this design may miss by another amount.", "quench_ps": 13.8, "partly_crystallised": false, "strongest_bragg_peak_of_the_cations": 0.288, "barriers_ev": {"electrons": 3.642, "holes": 1.767}, "r2scan_gap_at_one_k_point_ev": 0.136, "largest_force_left_ev_angstrom": 0.072, "structure_from_learned_potential": {"lattice_angstrom": [[9.228, 5.328, 0.0], [-9.228, 5.328, 0.0], [0.0, 0.0, 45.234]], "sites_fractional": [["Si", 0.0044, 0.5064, 0.6056], ["Si", 0.1768, 0.8406, 0.6079], ["Si", 0.0015, 0.9955, 0.6074], ["Si", 0.1693, 0.3429, 0.6051], ["Si", 0.3363, 0.671, 0.6028], ["Si", 0.3273, 0.1724, 0.6072], ["Si", 0.5011, 0.5022, 0.605], ["Si", 0.6662, 0.8352, 0.6053], ["Si", 0.5064, 0.0024, 0.6074], ["Si", 0.659, 0.331, 0.6064], ["Si", 0.8314, 0.6699, 0.6061], ["Si", 0.8436, 0.1757, 0.6056], ["C", 0.1688, 0.6732, 0.5913], ["C", 0.3392, 0.0081, 0.5939], ["C", 0.1615, 0.1684, 0.593], ["C", 0.3368, 0.5035, 0.5906], ["C", 0.5023, 0.8377, 0.5911], ["C", 0.4962, 0.3335, 0.5912], ["C", 0.6667, 0.6694, 0.5916], ["C", 0.8366, 0.0021, 0.5932], ["C", 0.6709, 0.1697, 0.5932], ["C", 0.8314, 0.5004, 0.5943], ["C", 0.004, 0.8325, 0.5927], ["C", 0.004, 0.3411, 0.5907], ["Si", 0.1666, 0.6682, 0.5499], ["Si", 0.3346, 0.0016, 0.5511], ["Si", 0.1654, 0.1667, 0.5506], ["Si", 0.3339, 0.5001, 0.5495], ["Si", 0.5004, 0.8344, 0.5497], ["Si", 0.4988, 0.3327, 0.55], ["Si", 0.6665, 0.667, 0.55], ["Si", 0.8344, 0.0004, 0.5506], ["Si", 0.667, 0.167, 0.5507], ["Si", 0.8328, 0.5, 0.5509], ["Si", 0.0011, 0.833, 0.5506], ["Si", 0.0007, 0.3346, 0.5496], ["C", 0.1667, 0.5, 0.5364], ["C", 0.3333, 0.8333, 0.5364], ["C", 0.1667, 1.0, 0.5364], ["C", 0.3333, 0.3333, 0.5364], ["C", 0.5, 0.6667, 0.5364], ["C", 0.5, 0.1667, 0.5364], ["C", 0.6667, 0.5, 0.5364], ["C", 0.8333, 0.8333, 0.5364], ["C", 0.6667, 1.0, 0.5364], ["C", 0.8333, 0.3333, 0.5364], ["C", 0.0, 0.6667, 0.5364], ["C", 0.0, 0.1667, 0.5364], ["Si", 0.1667, 0.5, 0.4945], ["Si", 0.3333, 0.8333, 0.4945], ["Si", 0.1667, 1.0, 0.4945], ["Si", 0.3333, 0.3333, 0.4945], ["Si", 0.5, 0.6667, 0.4945], ["Si", 0.5, 0.1667, 0.4945], ["Si", 0.6667, 0.5, 0.4945], ["Si", 0.8333, 0.8333, 0.4945], ["Si", 0.6667, 1.0, 0.4945], ["Si", 0.8333, 0.3333, 0.4945], ["Si", 0.0, 0.6667, 0.4945], ["Si", 0.0, 0.1667, 0.4945], ["C", 0.1667, 0.6667, 0.4806], ["C", 0.3333, 0.0, 0.4806], ["C", 0.1667, 0.1667, 0.4806], ["C", 0.3333, 0.5, 0.4806], ["C", 0.5, 0.8333, 0.4806], ["C", 0.5, 0.3333, 0.4806], ["C", 0.6667, 0.6667, 0.4806], ["C", 0.8333, 0.0, 0.4806], ["C", 0.6667, 0.1667, 0.4806], ["C", 0.8333, 0.5, 0.4806], ["C", 0.0, 0.8333, 0.4806], ["C", 0.0, 0.3333, 0.4806], ["Si", 0.1667, 0.6667, 0.4388], ["Si", 0.3333, 0.0, 0.4388], ["Si", 0.1667, 0.1667, 0.4388], ["Si", 0.3333, 0.5, 0.4388], ["Si", 0.5, 0.8333, 0.4388], ["Si", 0.5, 0.3333, 0.4388], ["Si", 0.6667, 0.6667, 0.4388], ["Si", 0.8333, 0.0, 0.4388], ["Si", 0.6667, 0.1667, 0.4388], ["Si", 0.8333, 0.5, 0.4388], ["Si", 0.0, 0.8333, 0.4388], ["Si", 0.0, 0.3333, 0.4388], ["C", 1.0, 0.5, 0.4251], ["C", 0.1667, 0.8333, 0.4251], ["C", 0.0, 0.0, 0.4251], ["C", 0.1667, 0.3333, 0.4251], ["C", 0.3333, 0.6667, 0.4251], ["C", 0.3333, 0.1667, 0.4251], ["C", 0.5, 0.5, 0.4251], ["C", 0.6667, 0.8333, 0.4251], ["C", 0.5, 1.0, 0.4251], ["C", 0.6667, 0.3333, 0.4251], ["C", 0.8333, 0.6667, 0.4251], ["C", 0.8333, 0.1667, 0.4251], ["Si", 1.0, 0.5, 0.3832], ["Si", 0.1667, 0.8333, 0.3832], ["Si", 0.0, 0.0, 0.3832], ["Si", 0.1667, 0.3333, 0.3832], ["Si", 0.3333, 0.6667, 0.3832], ["Si", 0.3333, 0.1667, 0.3832], ["Si", 0.5, 0.5, 0.3832], ["Si", 0.6667, 0.8333, 0.3832], ["Si", 0.5, 1.0, 0.3832], ["Si", 0.6667, 0.3333, 0.3832], ["Si", 0.8333, 0.6667, 0.3832], ["Si", 0.8333, 0.1667, 0.3832], ["C", 0.1667, 0.6667, 0.3692], ["C", 0.3333, 0.0, 0.3692], ["C", 0.1667, 0.1667, 0.3692], ["C", 0.3333, 0.5, 0.3692], ["C", 0.5, 0.8333, 0.3692], ["C", 0.5, 0.3333, 0.3692], ["C", 0.6667, 0.6667, 0.3692], ["C", 0.8333, 0.0, 0.3692], ["C", 0.6667, 0.1667, 0.3692], ["C", 0.8333, 0.5, 0.3692], ["C", 0.0, 0.8333, 0.3692], ["C", 0.0, 0.3333, 0.3692], ["H", 0.1667, 0.6667, 0.3456], ["H", 0.3333, 0.0, 0.3456], ["H", 0.1667, 0.1667, 0.3456], ["H", 0.3333, 0.5, 0.3456], ["H", 0.5, 0.8333, 0.3456], ["H", 0.5, 0.3333, 0.3456], ["H", 0.6667, 0.6667, 0.3456], ["H", 0.8333, 0.0, 0.3456], ["H", 0.6667, 0.1667, 0.3456], ["H", 0.8333, 0.5, 0.3456], ["H", 0.0, 0.8333, 0.3456], ["H", 0.0, 0.3333, 0.3456], ["Si", 0.0004, 0.5062, 0.0013], ["Si", 0.1663, 0.8346, 0.001], ["Si", 0.0134, 0.0058, 0.9965], ["Si", 0.1632, 0.335, 0.0021], ["Si", 0.3252, 0.6682, 0.0001], ["Si", 0.3353, 0.1708, 0.0003], ["Si", 0.4952, 0.5027, 0.0031], ["Si", 0.6678, 0.8357, 0.0064], ["Si", 0.5064, 0.0012, 0.997], ["Si", 0.6636, 0.3447, 0.9981], ["Si", 0.8309, 0.6697, 0.0], ["Si", 0.8341, 0.1839, 0.9982], ["C", 0.1653, 0.6703, 0.016], ["C", 0.3375, 0.0018, 0.0122], ["C", 0.1677, 0.1686, 0.0143], ["C", 0.3297, 0.5044, 0.0143], ["C", 0.4989, 0.8337, 0.0131], ["C", 0.4983, 0.3365, 0.0148], ["C", 0.6667, 0.67, 0.0157], ["C", 0.838, 0.0078, 0.0085], ["C", 0.6637, 0.1727, 0.012], ["C", 0.8318, 0.5037, 0.0137], ["C", 0.9989, 0.8366, 0.0129], ["C", 0.9986, 0.3382, 0.015], ["Si", 0.1662, 0.667, 0.0566], ["Si", 0.3349, 0.0005, 0.055], ["Si", 0.1668, 0.1663, 0.0558], ["Si", 0.3321, 0.5006, 0.0561], ["Si", 0.499, 0.8332, 0.056], ["Si", 0.4997, 0.333, 0.056], ["Si", 0.6668, 0.6669, 0.0571], ["Si", 0.8353, 0.0021, 0.0552], ["Si", 0.6657, 0.1685, 0.0547], ["Si", 0.833, 0.5003, 0.0555], ["Si", 0.0001, 0.834, 0.0553], ["Si", 0.9992, 0.3343, 0.0561], ["C", 0.1667, 0.5, 0.0695], ["C", 0.3333, 0.8333, 0.0695], ["C", 0.1667, 1.0, 0.0695], ["C", 0.3333, 0.3333, 0.0695], ["C", 0.5, 0.6667, 0.0695], ["C", 0.5, 0.1667, 0.0695], ["C", 0.6667, 0.5, 0.0695], ["C", 0.8333, 0.8333, 0.0695], ["C", 0.6667, 1.0, 0.0695], ["C", 0.8333, 0.3333, 0.0695], ["C", 0.0, 0.6667, 0.0695], ["C", 0.0, 0.1667, 0.0695], ["Si", 0.1667, 0.5, 0.1113], ["Si", 0.3333, 0.8333, 0.1113], ["Si", 0.1667, 1.0, 0.1113], ["Si", 0.3333, 0.3333, 0.1113], ["Si", 0.5, 0.6667, 0.1113], ["Si", 0.5, 0.1667, 0.1113], ["Si", 0.6667, 0.5, 0.1113], ["Si", 0.8333, 0.8333, 0.1113], ["Si", 0.6667, 1.0, 0.1113], ["Si", 0.8333, 0.3333, 0.1113], ["Si", 0.0, 0.6667, 0.1113], ["Si", 0.0, 0.1667, 0.1113], ["C", 0.1667, 0.6667, 0.1253], ["C", 0.3333, 0.0, 0.1253], ["C", 0.1667, 0.1667, 0.1253], ["C", 0.3333, 0.5, 0.1253], ["C", 0.5, 0.8333, 0.1253], ["C", 0.5, 0.3333, 0.1253], ["C", 0.6667, 0.6667, 0.1253], ["C", 0.8333, 0.0, 0.1253], ["C", 0.6667, 0.1667, 0.1253], ["C", 0.8333, 0.5, 0.1253], ["C", 0.0, 0.8333, 0.1253], ["C", 0.0, 0.3333, 0.1253], ["Si", 0.1667, 0.6667, 0.167], ["Si", 0.3333, 0.0, 0.167], ["Si", 0.1667, 0.1667, 0.167], ["Si", 0.3333, 0.5, 0.167], ["Si", 0.5, 0.8333, 0.167], ["Si", 0.5, 0.3333, 0.167], ["Si", 0.6667, 0.6667, 0.167], ["Si", 0.8333, 0.0, 0.167], ["Si", 0.6667, 0.1667, 0.167], ["Si", 0.8333, 0.5, 0.167], ["Si", 0.0, 0.8333, 0.167], ["Si", 0.0, 0.3333, 0.167], ["C", 1.0, 0.5, 0.1808], ["C", 0.1667, 0.8333, 0.1808], ["C", 0.0, 0.0, 0.1808], ["C", 0.1667, 0.3333, 0.1808], ["C", 0.3333, 0.6667, 0.1808], ["C", 0.3333, 0.1667, 0.1808], ["C", 0.5, 0.5, 0.1808], ["C", 0.6667, 0.8333, 0.1808], ["C", 0.5, 1.0, 0.1808], ["C", 0.6667, 0.3333, 0.1808], ["C", 0.8333, 0.6667, 0.1808], ["C", 0.8333, 0.1667, 0.1808], ["Si", 1.0, 0.5, 0.2227], ["Si", 0.1667, 0.8333, 0.2227], ["Si", 0.0, 0.0, 0.2227], ["Si", 0.1667, 0.3333, 0.2227], ["Si", 0.3333, 0.6667, 0.2227], ["Si", 0.3333, 0.1667, 0.2227], ["Si", 0.5, 0.5, 0.2227], ["Si", 0.6667, 0.8333, 0.2227], ["Si", 0.5, 1.0, 0.2227], ["Si", 0.6667, 0.3333, 0.2227], ["Si", 0.8333, 0.6667, 0.2227], ["Si", 0.8333, 0.1667, 0.2227], ["C", 0.1667, 0.6667, 0.2366], ["C", 0.3333, 0.0, 0.2366], ["C", 0.1667, 0.1667, 0.2366], ["C", 0.3333, 0.5, 0.2366], ["C", 0.5, 0.8333, 0.2366], ["C", 0.5, 0.3333, 0.2366], ["C", 0.6667, 0.6667, 0.2366], ["C", 0.8333, 0.0, 0.2366], ["C", 0.6667, 0.1667, 0.2366], ["C", 0.8333, 0.5, 0.2366], ["C", 0.0, 0.8333, 0.2366], ["C", 0.0, 0.3333, 0.2366], ["H", 0.1667, 0.6667, 0.2603], ["H", 0.3333, 0.0, 0.2603], ["H", 0.1667, 0.1667, 0.2603], ["H", 0.3333, 0.5, 0.2603], ["H", 0.5, 0.8333, 0.2603], ["H", 0.5, 0.3333, 0.2603], ["H", 0.6667, 0.6667, 0.2603], ["H", 0.8333, 0.0, 0.2603], ["H", 0.6667, 0.1667, 0.2603], ["H", 0.8333, 0.5, 0.2603], ["H", 0.0, 0.8333, 0.2603], ["H", 0.0, 0.3333, 0.2603], ["O", 0.715, 0.9391, 0.7815], ["O", 0.7986, 0.1675, 0.7468], ["Si", 0.6827, 0.9995, 0.7509], ["Si", 0.1821, 0.8649, 0.6794], ["O", 0.0552, 0.0129, 0.9611], ["O", 0.0111, 0.7495, 0.6813], ["O", 0.5993, 0.1602, 0.865], ["O", 0.9081, 0.9983, 0.842], ["O", 0.7373, 0.0368, 0.6818], ["Si", 0.227, 0.9872, 0.8785], ["O", 0.2127, 0.8596, 0.6439], ["O", 0.9918, 0.4825, 0.8089], ["O", 0.73, 0.7461, 0.8713], ["O", 0.4551, 0.35, 0.8008], ["O", 0.8666, 0.6396, 0.9065], ["Si", 0.7252, 0.3198, 0.8746], ["O", 0.0167, 0.5304, 0.9653], ["O", 0.9007, 0.3042, 0.6966], ["Si", 0.4391, 0.8299, 0.8212], ["O", 0.3051, 0.497, 0.9264], ["Si", 0.1527, 0.6742, 0.9503], ["N", 0.2038, 0.0276, 0.6945], ["Si", 0.4401, 0.0301, 0.7747], ["O", 0.348, 0.9556, 0.8647], ["O", 0.5011, 0.9414, 0.9035], ["O", 0.8761, 0.2026, 0.6408], ["Si", 0.1834, 0.5245, 0.6537], ["O", 0.5069, 0.5131, 0.9677], ["O", 0.3104, 0.7123, 0.8425], ["O", 0.0345, 0.517, 0.6417], ["O", 0.8602, 0.3234, 0.8562], ["O", 0.4022, 0.7313, 0.7924], ["O", 0.6311, 0.6212, 0.7093], ["Si", 0.9144, 0.8094, 0.6652], ["O", 0.2117, 0.5581, 0.6883], ["Si", 0.3145, 0.3689, 0.8059], ["O", 0.3706, 0.4931, 0.8311], ["Si", 0.2004, 0.0403, 0.7328], ["Si", 0.0197, 0.6839, 0.8913], ["O", 0.1896, 0.2155, 0.9203], ["Si", 0.6467, 0.5238, 0.9495], ["O", 0.5249, 0.9887, 0.6434], ["Si", 0.4866, 0.3375, 0.6557], ["O", 0.1777, 0.3778, 0.641], ["O", 0.0144, 0.6008, 0.8617], ["O", 0.7178, 0.7564, 0.8154], ["Si", 0.3871, 0.6208, 0.7674], ["N", 0.0167, 0.9722, 0.6454], ["Si", 0.6998, 0.7779, 0.7808], ["O", 0.2701, 0.8208, 0.7016], ["O", 0.3573, 0.4419, 0.7179], ["O", 0.2977, 0.6774, 0.9646], ["Si", 0.4683, 0.6083, 0.9144], ["O", 0.557, 0.2003, 0.7784], ["O", 0.5336, 0.983, 0.9617], ["Si", 0.0954, 0.8781, 0.7753], ["Si", 0.5858, 0.932, 0.9314], ["Si", 0.9244, 0.3165, 0.7325], ["N", 0.5965, 0.5536, 0.9158], ["Si", 0.002, 0.4633, 0.8445], ["O", 0.0748, 0.3193, 0.7358], ["Si", 0.3325, 0.7105, 0.7037], ["O", 0.1395, 0.4495, 0.8566], ["O", 0.7508, 0.4741, 0.7883], ["N", 0.2733, 0.9799, 0.761], ["O", 0.0108, 0.3128, 0.9186], ["O", 0.6559, 0.3818, 0.9627], ["Si", 0.718, 0.5943, 0.8862], ["Si", 0.1642, 0.3432, 0.9316], ["Si", 0.3103, 0.5675, 0.8537], ["N", 0.3144, 0.1976, 0.6457], ["O", 0.1901, 0.0888, 0.8577], ["Si", 0.5165, 0.4561, 0.7168], ["O", 0.5112, 0.3508, 0.6906], ["O", 0.0483, 0.1735, 0.6814], ["O", 0.8492, 0.8498, 0.6934], ["O", 0.5024, 0.4866, 0.6413], ["O", 0.8167, 0.6827, 0.642], ["Si", 0.2321, 0.347, 0.7422], ["O", 0.5583, 0.4028, 0.7462], ["N", 0.5893, 0.9009, 0.8458], ["O", 0.3253, 0.6609, 0.6387], ["O", 0.0724, 0.8437, 0.8799], ["O", 0.7984, 0.7618, 0.7552], ["N", 0.6877, 0.4489, 0.8677], ["O", 0.2572, 0.0269, 0.9142], ["O", 0.334, 0.1698, 0.9643], ["Si", 0.5983, 0.9142, 0.6638], ["O", 0.5492, 0.647, 0.7678], ["Si", 0.0779, 0.0607, 0.8303], ["O", 0.1311, 0.6735, 0.9155], ["Si", 0.2046, 0.097, 0.9395], ["O", 0.7599, 0.2933, 0.9102], ["O", 0.6581, 0.8359, 0.6414], ["Si", 0.9215, 0.5275, 0.7816], ["O", 0.0214, 0.7037, 0.7786], ["O", 0.8384, 0.2336, 0.9644], ["O", 0.6177, 0.3153, 0.6419], ["O", 0.1482, 0.3268, 0.9671], ["O", 0.0401, 0.9288, 0.7459], ["Si", 0.8956, 0.1775, 0.6753], ["Si", 0.7386, 0.8566, 0.8447], ["O", 0.6839, 0.8869, 0.7275], ["Si", 0.841, 0.2245, 0.928], ["O", 0.4229, 0.9629, 0.8081], ["Si", 0.1503, 0.109, 0.6672], ["O", 0.2381, 0.1998, 0.7431], ["O", 0.4859, 0.7946, 0.6867], ["O", 0.7954, 0.6597, 0.9647], ["O", 0.7575, 0.0456, 0.9255], ["O", 0.1607, 0.8188, 0.965], ["O", 0.5464, 0.7637, 0.9334], ["O", 0.5215, 0.9761, 0.7519], ["N", 0.2819, 0.4407, 0.7747], ["O", 0.072, 0.9423, 0.8063], ["Si", 0.7463, 0.7789, 0.7218], ["O", 0.3413, 0.6709, 0.7375], ["Si", 0.5161, 0.9908, 0.8693], ["Si", 0.5823, 0.362, 0.7792], ["O", 0.1621, 0.221, 0.8143], ["O", 0.4241, 0.6219, 0.881], ["O", 0.929, 0.4507, 0.7505]]}, "structure_after_r2scan": {"lattice_angstrom": [[9.228, 5.328, 0.0], [-9.228, 5.328, 0.0], [0.0, 0.0, 45.234]], "sites_fractional": [["Si", 0.004, 0.5024, 0.6056], ["Si", 0.176, 0.8363, 0.6075], ["Si", 0.0009, 0.9915, 0.6074], ["Si", 0.1687, 0.3389, 0.6049], ["Si", 0.3353, 0.667, 0.6029], ["Si", 0.3271, 0.1683, 0.6071], ["Si", 0.5007, 0.4986, 0.6051], ["Si", 0.6653, 0.8314, 0.6051], ["Si", 0.5062, 0.9984, 0.6076], ["Si", 0.6589, 0.3278, 0.6062], ["Si", 0.8311, 0.6666, 0.6058], ["Si", 0.8426, 0.1717, 0.6058], ["C", 0.1683, 0.6696, 0.5912], ["C", 0.3389, 0.0045, 0.5939], ["C", 0.1613, 0.165, 0.5929], ["C", 0.3366, 0.5002, 0.5906], ["C", 0.5012, 0.8339, 0.5911], ["C", 0.4961, 0.3305, 0.591], ["C", 0.6661, 0.6661, 0.5915], ["C", 0.8358, 0.9988, 0.5932], ["C", 0.6705, 0.1665, 0.5933], ["C", 0.8313, 0.4975, 0.5942], ["C", 0.0034, 0.8292, 0.5924], ["C", 0.0029, 0.337, 0.5907], ["Si", 0.1664, 0.6676, 0.55], ["Si", 0.3348, 0.0012, 0.5511], ["Si", 0.1652, 0.1661, 0.5507], ["Si", 0.3341, 0.4997, 0.5496], ["Si", 0.5002, 0.8338, 0.5499], ["Si", 0.4987, 0.3323, 0.55], ["Si", 0.6662, 0.6665, 0.5501], ["Si", 0.8343, 0.9999, 0.5508], ["Si", 0.667, 0.1665, 0.5508], ["Si", 0.833, 0.4994, 0.551], ["Si", 0.0009, 0.8325, 0.5506], ["Si", 0.0005, 0.3341, 0.5498], ["C", 0.1667, 0.5, 0.5364], ["C", 0.3333, 0.8333, 0.5364], ["C", 0.1667, 1.0, 0.5364], ["C", 0.3333, 0.3333, 0.5364], ["C", 0.5, 0.6667, 0.5364], ["C", 0.5, 0.1667, 0.5364], ["C", 0.6667, 0.5, 0.5364], ["C", 0.8333, 0.8333, 0.5364], ["C", 0.6667, 1.0, 0.5364], ["C", 0.8333, 0.3333, 0.5364], ["C", 0.0, 0.6667, 0.5364], ["C", 0.0, 0.1667, 0.5364], ["Si", 0.1667, 0.5, 0.4945], ["Si", 0.3333, 0.8333, 0.4945], ["Si", 0.1667, 1.0, 0.4945], ["Si", 0.3333, 0.3333, 0.4945], ["Si", 0.5, 0.6667, 0.4945], ["Si", 0.5, 0.1667, 0.4945], ["Si", 0.6667, 0.5, 0.4945], ["Si", 0.8333, 0.8333, 0.4945], ["Si", 0.6667, 1.0, 0.4945], ["Si", 0.8333, 0.3333, 0.4945], ["Si", 0.0, 0.6667, 0.4945], ["Si", 0.0, 0.1667, 0.4945], ["C", 0.1667, 0.6667, 0.4806], ["C", 0.3333, 0.0, 0.4806], ["C", 0.1667, 0.1667, 0.4806], ["C", 0.3333, 0.5, 0.4806], ["C", 0.5, 0.8333, 0.4806], ["C", 0.5, 0.3333, 0.4806], ["C", 0.6667, 0.6667, 0.4806], ["C", 0.8333, 0.0, 0.4806], ["C", 0.6667, 0.1667, 0.4806], ["C", 0.8333, 0.5, 0.4806], ["C", 0.0, 0.8333, 0.4806], ["C", 0.0, 0.3333, 0.4806], ["Si", 0.1667, 0.6667, 0.4388], ["Si", 0.3333, 0.0, 0.4388], ["Si", 0.1667, 0.1667, 0.4388], ["Si", 0.3333, 0.5, 0.4388], ["Si", 0.5, 0.8333, 0.4388], ["Si", 0.5, 0.3333, 0.4388], ["Si", 0.6667, 0.6667, 0.4388], ["Si", 0.8333, 0.0, 0.4388], ["Si", 0.6667, 0.1667, 0.4388], ["Si", 0.8333, 0.5, 0.4388], ["Si", 0.0, 0.8333, 0.4388], ["Si", 0.0, 0.3333, 0.4388], ["C", 1.0, 0.5, 0.4251], ["C", 0.1667, 0.8333, 0.4251], ["C", 0.0, 0.0, 0.4251], ["C", 0.1667, 0.3333, 0.4251], ["C", 0.3333, 0.6667, 0.4251], ["C", 0.3333, 0.1667, 0.4251], ["C", 0.5, 0.5, 0.4251], ["C", 0.6667, 0.8333, 0.4251], ["C", 0.5, 1.0, 0.4251], ["C", 0.6667, 0.3333, 0.4251], ["C", 0.8333, 0.6667, 0.4251], ["C", 0.8333, 0.1667, 0.4251], ["Si", 1.0, 0.5, 0.3832], ["Si", 0.1667, 0.8333, 0.3832], ["Si", 0.0, 0.0, 0.3832], ["Si", 0.1667, 0.3333, 0.3832], ["Si", 0.3333, 0.6667, 0.3832], ["Si", 0.3333, 0.1667, 0.3832], ["Si", 0.5, 0.5, 0.3832], ["Si", 0.6667, 0.8333, 0.3832], ["Si", 0.5, 1.0, 0.3832], ["Si", 0.6667, 0.3333, 0.3832], ["Si", 0.8333, 0.6667, 0.3832], ["Si", 0.8333, 0.1667, 0.3832], ["C", 0.1667, 0.6667, 0.3692], ["C", 0.3333, 0.0, 0.3692], ["C", 0.1667, 0.1667, 0.3692], ["C", 0.3333, 0.5, 0.3692], ["C", 0.5, 0.8333, 0.3692], ["C", 0.5, 0.3333, 0.3692], ["C", 0.6667, 0.6667, 0.3692], ["C", 0.8333, 0.0, 0.3692], ["C", 0.6667, 0.1667, 0.3692], ["C", 0.8333, 0.5, 0.3692], ["C", 0.0, 0.8333, 0.3692], ["C", 0.0, 0.3333, 0.3692], ["H", 0.1667, 0.6667, 0.3456], ["H", 0.3333, 0.0, 0.3456], ["H", 0.1667, 0.1667, 0.3456], ["H", 0.3333, 0.5, 0.3456], ["H", 0.5, 0.8333, 0.3456], ["H", 0.5, 0.3333, 0.3456], ["H", 0.6667, 0.6667, 0.3456], ["H", 0.8333, 0.0, 0.3456], ["H", 0.6667, 0.1667, 0.3456], ["H", 0.8333, 0.5, 0.3456], ["H", 0.0, 0.8333, 0.3456], ["H", 0.0, 0.3333, 0.3456], ["Si", 0.9998, 0.5031, 0.0012], ["Si", 0.1656, 0.8319, 0.0007], ["Si", 0.0128, 0.0033, 0.9963], ["Si", 0.1629, 0.332, 0.0017], ["Si", 0.3251, 0.6655, 0.0001], ["Si", 0.3351, 0.168, 0.9998], ["Si", 0.495, 0.4997, 0.0027], ["Si", 0.6672, 0.8332, 0.0059], ["Si", 0.5063, 0.9978, 0.9969], ["Si", 0.6639, 0.3412, 0.998], ["Si", 0.8302, 0.6667, 0.9997], ["Si", 0.8341, 0.1804, 0.998], ["C", 0.1649, 0.6681, 0.0159], ["C", 0.3372, 0.9994, 0.012], ["C", 0.1679, 0.1667, 0.0142], ["C", 0.3295, 0.5015, 0.0141], ["C", 0.4983, 0.8312, 0.0135], ["C", 0.498, 0.3335, 0.0146], ["C", 0.6661, 0.6676, 0.0155], ["C", 0.8381, 0.0058, 0.0088], ["C", 0.6635, 0.1697, 0.0119], ["C", 0.8318, 0.5013, 0.0137], ["C", 0.9984, 0.8341, 0.0128], ["C", 0.9988, 0.3357, 0.0148], ["Si", 0.166, 0.6666, 0.0564], ["Si", 0.3349, 0.0002, 0.0547], ["Si", 0.1669, 0.166, 0.0555], ["Si", 0.332, 0.5001, 0.0558], ["Si", 0.4987, 0.8325, 0.056], ["Si", 0.4994, 0.3324, 0.0557], ["Si", 0.6666, 0.6667, 0.0568], ["Si", 0.835, 0.0015, 0.055], ["Si", 0.6656, 0.1681, 0.0545], ["Si", 0.8331, 0.5, 0.0554], ["Si", 0.9999, 0.8334, 0.055], ["Si", 0.9992, 0.334, 0.0559], ["C", 0.1667, 0.5, 0.0695], ["C", 0.3333, 0.8333, 0.0695], ["C", 0.1667, 1.0, 0.0695], ["C", 0.3333, 0.3333, 0.0695], ["C", 0.5, 0.6667, 0.0695], ["C", 0.5, 0.1667, 0.0695], ["C", 0.6667, 0.5, 0.0695], ["C", 0.8333, 0.8333, 0.0695], ["C", 0.6667, 1.0, 0.0695], ["C", 0.8333, 0.3333, 0.0695], ["C", 0.0, 0.6667, 0.0695], ["C", 0.0, 0.1667, 0.0695], ["Si", 0.1667, 0.5, 0.1113], ["Si", 0.3333, 0.8333, 0.1113], ["Si", 0.1667, 1.0, 0.1113], ["Si", 0.3333, 0.3333, 0.1113], ["Si", 0.5, 0.6667, 0.1113], ["Si", 0.5, 0.1667, 0.1113], ["Si", 0.6667, 0.5, 0.1113], ["Si", 0.8333, 0.8333, 0.1113], ["Si", 0.6667, 1.0, 0.1113], ["Si", 0.8333, 0.3333, 0.1113], ["Si", 0.0, 0.6667, 0.1113], ["Si", 0.0, 0.1667, 0.1113], ["C", 0.1667, 0.6667, 0.1253], ["C", 0.3333, 0.0, 0.1253], ["C", 0.1667, 0.1667, 0.1253], ["C", 0.3333, 0.5, 0.1253], ["C", 0.5, 0.8333, 0.1253], ["C", 0.5, 0.3333, 0.1253], ["C", 0.6667, 0.6667, 0.1253], ["C", 0.8333, 0.0, 0.1253], ["C", 0.6667, 0.1667, 0.1253], ["C", 0.8333, 0.5, 0.1253], ["C", 0.0, 0.8333, 0.1253], ["C", 0.0, 0.3333, 0.1253], ["Si", 0.1667, 0.6667, 0.167], ["Si", 0.3333, 0.0, 0.167], ["Si", 0.1667, 0.1667, 0.167], ["Si", 0.3333, 0.5, 0.167], ["Si", 0.5, 0.8333, 0.167], ["Si", 0.5, 0.3333, 0.167], ["Si", 0.6667, 0.6667, 0.167], ["Si", 0.8333, 0.0, 0.167], ["Si", 0.6667, 0.1667, 0.167], ["Si", 0.8333, 0.5, 0.167], ["Si", 0.0, 0.8333, 0.167], ["Si", 0.0, 0.3333, 0.167], ["C", 1.0, 0.5, 0.1808], ["C", 0.1667, 0.8333, 0.1808], ["C", 0.0, 0.0, 0.1808], ["C", 0.1667, 0.3333, 0.1808], ["C", 0.3333, 0.6667, 0.1808], ["C", 0.3333, 0.1667, 0.1808], ["C", 0.5, 0.5, 0.1808], ["C", 0.6667, 0.8333, 0.1808], ["C", 0.5, 1.0, 0.1808], ["C", 0.6667, 0.3333, 0.1808], ["C", 0.8333, 0.6667, 0.1808], ["C", 0.8333, 0.1667, 0.1808], ["Si", 1.0, 0.5, 0.2227], ["Si", 0.1667, 0.8333, 0.2227], ["Si", 0.0, 0.0, 0.2227], ["Si", 0.1667, 0.3333, 0.2227], ["Si", 0.3333, 0.6667, 0.2227], ["Si", 0.3333, 0.1667, 0.2227], ["Si", 0.5, 0.5, 0.2227], ["Si", 0.6667, 0.8333, 0.2227], ["Si", 0.5, 1.0, 0.2227], ["Si", 0.6667, 0.3333, 0.2227], ["Si", 0.8333, 0.6667, 0.2227], ["Si", 0.8333, 0.1667, 0.2227], ["C", 0.1667, 0.6667, 0.2366], ["C", 0.3333, 0.0, 0.2366], ["C", 0.1667, 0.1667, 0.2366], ["C", 0.3333, 0.5, 0.2366], ["C", 0.5, 0.8333, 0.2366], ["C", 0.5, 0.3333, 0.2366], ["C", 0.6667, 0.6667, 0.2366], ["C", 0.8333, 0.0, 0.2366], ["C", 0.6667, 0.1667, 0.2366], ["C", 0.8333, 0.5, 0.2366], ["C", 0.0, 0.8333, 0.2366], ["C", 0.0, 0.3333, 0.2366], ["H", 0.1667, 0.6667, 0.2603], ["H", 0.3333, 0.0, 0.2603], ["H", 0.1667, 0.1667, 0.2603], ["H", 0.3333, 0.5, 0.2603], ["H", 0.5, 0.8333, 0.2603], ["H", 0.5, 0.3333, 0.2603], ["H", 0.6667, 0.6667, 0.2603], ["H", 0.8333, 0.0, 0.2603], ["H", 0.6667, 0.1667, 0.2603], ["H", 0.8333, 0.5, 0.2603], ["H", 0.0, 0.8333, 0.2603], ["H", 0.0, 0.3333, 0.2603], ["O", 0.7166, 0.9231, 0.7816], ["O", 0.8009, 0.1512, 0.7466], ["Si", 0.6837, 0.9842, 0.7513], ["Si", 0.1828, 0.8561, 0.679], ["O", 0.0549, 0.0084, 0.9609], ["O", 0.012, 0.7403, 0.6805], ["O", 0.5965, 0.1448, 0.8648], ["O", 0.9057, 0.979, 0.8411], ["O", 0.7383, 0.0275, 0.6818], ["Si", 0.224, 0.9712, 0.8785], ["O", 0.2131, 0.8533, 0.6434], ["O", 0.994, 0.4681, 0.8094], ["O", 0.729, 0.7303, 0.8712], ["O", 0.4548, 0.3354, 0.8005], ["O", 0.8629, 0.6213, 0.9065], ["Si", 0.7214, 0.3054, 0.8742], ["O", 0.0161, 0.5258, 0.9653], ["O", 0.9011, 0.2949, 0.697], ["Si", 0.4374, 0.8131, 0.8214], ["O", 0.304, 0.4897, 0.9265], ["Si", 0.1527, 0.6686, 0.9504], ["N", 0.2041, 0.0176, 0.6941], ["Si", 0.4398, 0.0137, 0.7748], ["O", 0.3449, 0.9383, 0.8651], ["O", 0.5001, 0.9297, 0.9039], ["O", 0.8755, 0.1957, 0.6409], ["Si", 0.183, 0.5179, 0.6538], ["O", 0.5072, 0.5072, 0.9674], ["O", 0.3066, 0.6932, 0.8419], ["O", 0.035, 0.5117, 0.6416], ["O", 0.857, 0.3078, 0.8561], ["O", 0.4074, 0.7168, 0.7926], ["O", 0.6356, 0.6084, 0.7092], ["Si", 0.916, 0.8027, 0.6651], ["O", 0.213, 0.5485, 0.6883], ["Si", 0.3132, 0.3522, 0.806], ["O", 0.368, 0.4749, 0.8316], ["Si", 0.2017, 0.0266, 0.7328], ["Si", 0.0171, 0.6685, 0.8914], ["O", 0.1906, 0.2095, 0.9199], ["Si", 0.6471, 0.5169, 0.9493], ["O", 0.5262, 0.9827, 0.6435], ["Si", 0.4862, 0.3315, 0.6558], ["O", 0.1773, 0.3722, 0.6408], ["O", 0.0139, 0.5848, 0.8622], ["O", 0.7092, 0.7359, 0.8155], ["Si", 0.3874, 0.6059, 0.7673], ["N", 0.0186, 0.9655, 0.6452], ["Si", 0.6979, 0.7605, 0.7809], ["O", 0.2694, 0.8099, 0.7011], ["O", 0.3602, 0.4306, 0.7188], ["O", 0.2978, 0.673, 0.9646], ["Si", 0.4683, 0.5981, 0.9145], ["O", 0.5559, 0.184, 0.7784], ["O", 0.5347, 0.9757, 0.9619], ["Si", 0.0959, 0.8613, 0.7748], ["Si", 0.5856, 0.9223, 0.9317], ["Si", 0.9259, 0.3016, 0.7329], ["N", 0.5945, 0.5412, 0.9156], ["Si", 0.0011, 0.4471, 0.845], ["O", 0.0766, 0.3041, 0.7351], ["Si", 0.3327, 0.7005, 0.7041], ["O", 0.1376, 0.4319, 0.8573], ["O", 0.7518, 0.4574, 0.7887], ["N", 0.2737, 0.9633, 0.7604], ["O", 0.0088, 0.3027, 0.9183], ["O", 0.6568, 0.3757, 0.9626], ["Si", 0.7148, 0.5777, 0.8857], ["Si", 0.163, 0.3356, 0.9313], ["Si", 0.3082, 0.5505, 0.8539], ["N", 0.3147, 0.193, 0.6455], ["O", 0.1883, 0.0711, 0.857], ["Si", 0.5195, 0.4445, 0.7174], ["O", 0.5109, 0.3408, 0.6906], ["O", 0.0493, 0.1664, 0.681], ["O", 0.8505, 0.8395, 0.6936], ["O", 0.5023, 0.4807, 0.6412], ["O", 0.8175, 0.6787, 0.6415], ["Si", 0.2334, 0.3326, 0.7426], ["O", 0.5619, 0.3884, 0.7463], ["N", 0.5868, 0.8855, 0.8459], ["O", 0.3235, 0.655, 0.6387], ["O", 0.0691, 0.8278, 0.8799], ["O", 0.7993, 0.7471, 0.7555], ["N", 0.6832, 0.4334, 0.867], ["O", 0.2527, 0.0159, 0.914], ["O", 0.3335, 0.1644, 0.9638], ["Si", 0.5977, 0.9062, 0.6641], ["O", 0.5491, 0.6315, 0.7666], ["Si", 0.076, 0.0423, 0.8297], ["O", 0.1317, 0.664, 0.9156], ["Si", 0.2037, 0.0898, 0.9391], ["O", 0.7568, 0.2808, 0.9099], ["O", 0.656, 0.8286, 0.6411], ["Si", 0.9225, 0.5115, 0.7821], ["O", 0.0219, 0.6869, 0.7779], ["O", 0.8367, 0.2268, 0.9641], ["O", 0.6166, 0.31, 0.6415], ["O", 0.1456, 0.3199, 0.9668], ["O", 0.041, 0.9135, 0.7455], ["Si", 0.8957, 0.1692, 0.6755], ["Si", 0.7352, 0.8393, 0.8446], ["O", 0.6841, 0.8726, 0.7275], ["Si", 0.8391, 0.2145, 0.9279], ["O", 0.4195, 0.9447, 0.808], ["Si", 0.1515, 0.1017, 0.6672], ["O", 0.24, 0.186, 0.7432], ["O", 0.4857, 0.7855, 0.6868], ["O", 0.7945, 0.6546, 0.9644], ["O", 0.7574, 0.0357, 0.9257], ["O", 0.1594, 0.8134, 0.9646], ["O", 0.5473, 0.7542, 0.9335], ["O", 0.5227, 0.9608, 0.7521], ["N", 0.2809, 0.4261, 0.775], ["O", 0.071, 0.9239, 0.8058], ["Si", 0.7486, 0.7662, 0.7221], ["O", 0.3402, 0.6586, 0.7378], ["Si", 0.5144, 0.9757, 0.8695], ["Si", 0.5831, 0.3461, 0.7795], ["O", 0.1611, 0.2025, 0.8136], ["O", 0.4238, 0.6093, 0.8809], ["O", 0.9308, 0.4347, 0.7511]]}, "definitions": "The barrier for holes is the channel's valence edge less the insulator's, and that for electrons is the insulator's conduction edge less the channel's. By our own rule, the glass's valence edge passes over one filled level for every 20 anions, which in oxides usually puts it 0.2 to 0.7 eV under the highest, and with nitrogen can put it further. Its conduction edge passes over up to as many empty levels that are spread over fewer than ten atoms.", "run_times": ["r²SCAN and HSE06 on the channel's crystal (8 atoms): 8 s on 16 vCPUs (Intel Xeon).", "melt, quench and vibrations of the glass with PET-MAD, 6 runs (119 atoms): 1,652 to 2,579 s each on 4 vCPUs (AMD EPYC).", "r²SCAN relaxation of the glass in the DFT code, 6 runs (119 atoms): 101 to 241 s each on 16 vCPUs (AMD EPYC, Intel Xeon).", "levels of the glass in the DFT code, once with HSE06 and twice with dielectric-dependent PBE0, 6 runs (119 atoms): 208 to 285 s each on 16 vCPUs (AMD EPYC).", "melt and quench of the insulator on the channel with PET-MAD, 10 runs (290 atoms): 1,496 to 2,733 s each on 16 vCPUs (AMD EPYC).", "r²SCAN relaxation of the stack in the DFT code, 10 runs (386 atoms): 144 to 553 s each on 16 vCPUs (AMD EPYC, Intel Xeon)."]}